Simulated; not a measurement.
{"series": "Rh(acac)(cod)* → Rh(cyclo[CH2CH2CHCHCH2CHCHCH])(acac)* + H* (acac is acetylacetonate, C5H7O2) (cod is 1,5-cyclooctadiene, C8H12) on Rh(211)", "what_changes": "the layer that covers the face", "about": "These values are gathered from the members' own records, and the series may have further members that aren't given here. A pair of members is compared in the methods that have both. The methods disagree on it if two put it in opposite orders, each by more than any stated margin, and it's otherwise too close to tell if one is within that margin. Signs are counted likewise. A percentage is null where the mean size is within the margin. Agreement between methods doesn't show that they're right.", "quantities": [{"quantity": "the top above the free molecule, in eV", "methods_and_checks": ["Plane-wave PAW DFT. rev-vdW-DF2 made the structures and vibrations, from starts that learned potentials proposed, and r²SCAN+rVV10, optB88-vdW and RPBE are single points on those structures. optB88-vdW is close kin to rev-vdW-DF2, so their agreement shows little. RPBE has no dispersion, so it binds large fragments too weakly, to the slab and to each other. A star marks what is adsorbed. Energies are electronic, with no zero-point energy unless they say so. PET-MAD ran with D3 dispersion. A covered cell keeps its whole layer, and no barrier to getting through that is counted. Against 15 barriers of small molecules on Ru, Rh, Ir and NiAl, derived from measurements (three are those of functionals that match molecular beams, one of them RPBE), the mean absolute error was 0.41 eV (46% of the mean size) in rev-vdW-DF2, 0.50 (55%) in r²SCAN+rVV10, 0.35 (39%) in optB88-vdW and 0.16 (18%) in RPBE. On average rev-vdW-DF2 put the 7 from the gas 0.56 eV (77%) too low, the 5 splittings on the surface 0.29 eV (31%) too low and the 3 recombinations 0.28 eV (22%) too high. In rev-vdW-DF2, 29 differences between them of over 0.2 eV (0.87 on average) were 58% off, and 86% had the right sign. So rev-vdW-DF2 missed our pass mark (0.2 eV and 25%, with differences under 50% off and 85% right in sign). RPBE met it. Trends between faces are barely tested. No measured case had a halogen, a precursor or a large ligand, or was on Mo or a silicide. That check is of clean faces. Among spectators only two values were checked, water's binding among O on Ru and CO's barrier to burning among O on Rh (with 0.44 of a layer, against the measured 0.5), and the mean absolute error was 0.18 eV (20% of the mean size) in rev-vdW-DF2, 0.33 (37%) in r²SCAN+rVV10, 0.18 (21%) in optB88-vdW and 0.27 (30%) in RPBE. These are too few for a pass."], "members": [{"member": "none", "rev-vdW-DF2": -3.11, "r²SCAN+rVV10": -3.87, "optB88-vdW": -2.95, "RPBE": 0.34}, {"member": "acac*, 2 in the cell, or 1.1 a nm² (acac is acetylacetonate, C5H7O2)", "note": "Its own record lists doubts.", "rev-vdW-DF2": -2.99, "r²SCAN+rVV10": -3.74, "optB88-vdW": -2.97, "RPBE": 0.97}, {"member": "Si*, 8 in the cell, or 4.5 a nm²", "note": "Its own record lists doubts.", "rev-vdW-DF2": -2.26, "r²SCAN+rVV10": -3.01, "optB88-vdW": -2.11, "RPBE": 1.45}, {"member": "Al*, 10 in the cell, or 5.6 a nm²", "note": "Its own record lists doubts.", "rev-vdW-DF2": -1.97, "r²SCAN+rVV10": -2.65, "optB88-vdW": -1.89, "RPBE": 1.4}, {"member": "CH3*, 10 in the cell, or 5.6 a nm²", "note": "Its own record lists doubts.", "rev-vdW-DF2": 0.13, "r²SCAN+rVV10": -0.55, "optB88-vdW": 0.15, "RPBE": 5.28}, {"member": "CO*, 13 in the cell, or 7.3 a nm²", "note": "Its own record lists doubts.", "rev-vdW-DF2": -0.6, "r²SCAN+rVV10": -1.39, "optB88-vdW": -0.53, "RPBE": 4.35}, {"member": "NH*, 14 in the cell, or 7.9 a nm²", "note": "Its own record lists doubts.", "rev-vdW-DF2": 0.05, "r²SCAN+rVV10": -0.3, "optB88-vdW": -0.23, "RPBE": 2.15}, {"member": "O*, 14 in the cell, or 7.9 a nm²", "note": "Its own record lists doubts.", "rev-vdW-DF2": -0.5, "r²SCAN+rVV10": -0.9, "optB88-vdW": -0.83, "RPBE": 1.84}, {"member": "B*, 20 in the cell, or 11.2 a nm²", "note": "Its own record lists doubts.", "rev-vdW-DF2": -2.13, "r²SCAN+rVV10": -2.66, "optB88-vdW": -2.0, "RPBE": 1.6}, {"member": "H*, 20 in the cell, or 11.2 a nm²", "note": "Its own record lists doubts.", "rev-vdW-DF2": -1.23, "r²SCAN+rVV10": -2.04, "optB88-vdW": -1.09, "RPBE": 2.05}], "agreement": {"margin": 0.05, "all methods but RPBE": {"on_each_member's_sign": {"agree": 8, "disagree": 1, "too_close_to_tell": 1}, "on_each_pair's_order": {"agree": 41, "disagree": 2, "too_close_to_tell": 2}}, "all methods": {"on_each_member's_sign": {"agree": 0, "disagree": 10}, "on_each_pair's_order": {"agree": 38, "disagree": 5, "too_close_to_tell": 2}}, "r²SCAN+rVV10 against rev-vdW-DF2": {"on_each_member's_sign": {"agree": 8, "disagree": 1, "too_close_to_tell": 1}, "on_each_pair's_order": {"agree": 43, "disagree": 1, "too_close_to_tell": 1}, "mean_difference": -0.65, "mean_absolute_difference_as_percent_of_the_mean_size": 43.4, "mean_absolute_difference_in_changes_between_members_as_percent_of_their_mean_size": 12.9}, "optB88-vdW against rev-vdW-DF2": {"on_each_member's_sign": {"agree": 9, "disagree": 0, "too_close_to_tell": 1}, "on_each_pair's_order": {"agree": 43, "disagree": 1, "too_close_to_tell": 1}, "mean_difference": 0.016, "mean_absolute_difference_as_percent_of_the_mean_size": 9.2, "mean_absolute_difference_in_changes_between_members_as_percent_of_their_mean_size": 12.9}, "RPBE against rev-vdW-DF2": {"on_each_member's_sign": {"agree": 1, "disagree": 8, "too_close_to_tell": 1}, "on_each_pair's_order": {"agree": 40, "disagree": 4, "too_close_to_tell": 1}, "mean_difference": 3.6, "mean_absolute_difference_as_percent_of_the_mean_size": 240.7, "mean_absolute_difference_in_changes_between_members_as_percent_of_their_mean_size": 78.1}}}]}